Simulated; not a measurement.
{"formula": "LaAu4", "space_group": "I4/mmm", "property": "electric field gradients and quadrupole couplings", "method": {"name": "r²SCAN", "program": "dft", "known_error": "These runs use's own PAW data, which differ from the ground state's."}, "notes": ["The gradients are for atoms at rest. Vzz is the tensor's principal value of largest size. A coupling is the size of eQVzz/h, for the isotope's tabulated quadrupole moment Q (Stone, IAEA, INDC(NDS)-0833, 2021).", "Spin–orbit coupling is left out, which can move the gradients at and beside Au. In our tests it moved some heavy elements' by next to nothing, and Bi's in Bi₂Se₃ by over half."], "caution": "Some of these results are doubtful; see the notes after them.", "structure": {"cell": {"a": 6.648, "c": 4.921}, "sites": [["La", "2a", 0, 0, 0], ["Au", "8j", 0.2014, 0.5, 0]], "relaxed_in": "r²SCAN", "starting_structure": "a calculated one from the Open Quantum Materials Database"}, "values": {"sites": {"La": {"Vzz_1e21_V_per_m2": -12.6, "asymmetry": 0.0, "isotope": "139La", "quadrupole_coupling_size_MHz": 62.9, "highest_NQR_line_MHz": 13.5}, "Au": {"Vzz_1e21_V_per_m2": -14.8, "asymmetry": 0.94, "Vzz_axis": "at right angles to c (towards a neighbouring Au)", "isotope": "197Au", "quadrupole_coupling_size_MHz": 196, "highest_NQR_line_MHz": 112}}}, "ground_state": {"method": "r²SCAN", "program": "dft", "energy_above_hull_meV_per_atom": 31, "magnetic_order": "none"}, "notes_on_the_results": {"notes": ["By Löwdin's projections in the DFT code, Au's d orbitals hold 9.71 electrons, and dxy + dx²−y² − (dxz + dyz)/2 − dz² is +0.03, with z along the axis of Vzz. These counts move charge from anions to cations, so they compare only between sites with like neighbours, and to about 0.03 electron. A positive imbalance makes Vzz more positive, but uneven p orbitals, which aren't counted, often outweigh it.", "The gradient at Au is less sure than the known error says. Those of linear gold(I) were 11 to 38% too small, and those of square-planar gold(III) up to 1.9 mm/s off, most of all where the measured one is near zero.", "At La, a coarser mesh of k-points may change the gradient by up to a quarter, or by 0.04 × 10²¹ V/m² where it is small.", "Where the asymmetry is near 1, Vzz's sign and axis say little.", "The remaining notes are on the crystal's structure and ground state.", "The crystal's relaxation began in space group I4/m with 5 atoms in the primitive cell, and ended within 0.03 Å of the higher symmetry of space group I4/mmm."]}, "run_times": {"this_property": ["r²SCAN single point with electric field gradients (5 atoms, 4,000 k-points): 83 s on 4 vCPUs (Intel Xeon).", "r²SCAN single point with electric field gradients on a coarser k-mesh as a check (5 atoms, 2,048 k-points): 11 s on 4 vCPUs (AMD EPYC).", "r²SCAN single point (5 atoms, 864 k-points): 22 s on 4 vCPUs (AMD EPYC).", "Together these used 7.7 vCPU-minutes."]}}